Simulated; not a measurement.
{"formula": "CsNpGeI6", "space_group": "C2", "property": "refractive index and optical absorption", "method": {"name": "r²SCAN+rVV10 by independent particles, moved to HSE06's gap, without excitons, local fields, phonons or spin–orbit coupling", "program": "dft", "known_error": "We have no test on magnets, and in our tests on 54 other crystals with direct gaps over 1.2 eV, it missed the refractive index measured below the gap by 3% on average."}, "notes": ["In a magnet one shift for all transitions is crude, and those within an ion's own shell, which colour many such crystals, are missing. With Np, spin–orbit coupling could lower the edge by anything from almost nothing to about 1.2 eV, and no value from this spectrum is corrected for that. If p, d or f levels of Np and I form a band edge, spin–orbit coupling mixes them, which can brighten a weak or forbidden transition, though not one that parity forbids, and can shrink the spread between polarisations. r²SCAN+rVV10 misplaces the f levels of Np, so the transitions from or to them are unreliable.", "Spin–orbit coupling, which is left out, splits a partly filled f shell, and may change the gap and this spectrum markedly.", "The onsets share the error of HSE06's gap. We have no test on such magnets, and in our tests on four magnetic dioxides of actinides HSE06 missed the measured gap by 0.3 eV on average.", "Coordinates of k are in the reciprocal axes of the conventional cell.", "The remaining notes are on the crystal's structure and ground state.", "A partly filled 5f shell has several states in r²SCAN, and a calculation can end in one that is up to 0.1 eV per atom above the lowest, with another gap and another ranking of the magnetic orders.", "The ground state's moments on neptunium are the spins alone, without the orbital moments that spin–orbit coupling brings. The real moments on neptunium, and their order, may be quite different, or they may vanish.", "r²SCAN puts the filled 5f levels of neptunium too high and the empty ones too low, so the real gap may be much wider than r²SCAN's, as it was by 1.5 to 2 eV in our tests of three dioxides.", "r²SCAN+rVV10 can choose the wrong magnetic order, or give one to a crystal that really has none."], "caution": "Some of these results are doubtful; see the notes after them.", "values": {"refractive_index_at_long_wavelengths": 2.0, "electronic_permittivity": 3.99, "refractive_index_at_589_nm": 2.08, "refractive_index_at_589_nm_by_polarisation": {"at 4° from c": 2.03, "along b": 2.09, "nearly perpendicular to the bc plane": 2.12}, "birefringence_at_long_wavelengths": 0.06, "birefringence_at_589_nm": 0.083, "abbe_number": 16, "onset_of_direct_absorption_at_1_per_μm_eV": 3.39, "onset_above_band_gap_eV": 0.19, "onset_of_direct_absorption_at_10_per_μm_eV": 3.89, "direct_absorption_at_589_nm_per_μm": 0, "efficiency_of_an_ideal_solar_cell_0.5_μm_thick_by_direct_absorption_percent": 1.2}, "structure": {"cell": {"a": 8.05, "b": 13.655, "c": 7.951, "beta": 89.58}, "sites": [["Cs", "2a", 0, 0, 0], ["Np", "2b", 0, 0.331, 0.5], ["Ge", "2b", 0, 0.6659, 0.5], ["I", "4c", 0.1219, 0.5037, 0.2755], ["I", "4c", 0.1838, 0.8081, 0.2795], ["I", "4c", 0.2047, 0.1872, 0.2743]], "relaxed_in": "r²SCAN+rVV10", "starting_structure": "a calculated one from the Alexandria database"}, "ground_state": {"method": "r²SCAN+rVV10", "program": "dft", "energy_above_hull_meV_per_atom": 53, "magnetic_order": "ferromagnetic", "kind_of_order_is_decided_in_this_method": false}, "notes_on_the_results": {"notes": ["Every transition is moved up by 1.33 eV, which makes the least direct gap 3.21 eV, as in HSE06. That is also its band gap, to within 0.02 eV.", "The transition across r²SCAN+rVV10's least direct gap, at a point near k = (0.6, 0, −0.29), is weak: its Kane energy 2|p|²/m is 0.03 eV, as a mean over polarisations. The first transition at that point whose mean Kane energy is 1 eV or more lies 1.34 eV higher.", "Some polarisation reaches 1 per μm at 3.22 eV, but from 3.52 to 3.76 eV none does, and only at 4.01 eV do they all. The first polarisation lies along b and the last at 4° from c, 90° apart. In between, the strongest absorption falls back to 0.00 per μm, at 3.68 eV.", "Up to 10 eV, the mean ε₂, smoothed by 0.1 eV, has 5 peaks, of which the lowest in energy and the most prominent are 1.6 at 4.1 eV, 5.5 at 5.0 eV, 6.0 at 5.9 eV and 4.1 at 8.0 eV.", "A weaker band lies below the main absorption, and the onset at 1 per μm may be either's.", "The remaining notes are on the crystal's structure and ground state.", "The magnetic order is undecided, since the orders that were compared may have ended in different structures or states."]}, "run_times": {"this_property": ["HSE06 single point with band energies (9 atoms, 3×3×3 k-mesh, bands at 8 k-points, spin-polarised): 54 min on 16 vCPUs (Intel Xeon).", "HSE06 single point with band energies (9 atoms, 3×3×3 k-mesh, bands at 8 k-points, spin-polarised): 5.6 min on 32 vCPUs (Intel Xeon).", "PBEsol+U single point, 2 runs (9 atoms, 8 k-points, spin-polarised): 27 s to 4.4 min each on 4 vCPUs (Intel Xeon).", "PBEsol+U search for the lowest filling of the orbitals (9 atoms, 8 k-points, spin-polarised, light settings): 4.7 min on 4 vCPUs (Intel Xeon).", "r²SCAN+rVV10 single point with independent-particle optics, 2 runs (9 atoms, 96 k-points, spin-polarised): 9.4 min (1 k-point for the optics, 35 empty bands) and 12 min (84 empty bands, k·p interpolation between the k-points) on 16 vCPUs.", "Together these used 24 vCPU-hours."]}}